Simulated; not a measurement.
{"material": "amorphous In₅₄Ga₃₆W₁₀ oxide", "family": "amorphous oxide semiconductors", "design": {"base": "In", "second": "W", "second_percent": 10, "third": "Ga", "third_percent": 36, "fourth": null, "fourth_percent": 0}, "nominal_atomic_percent": {"Ga": 13.58, "In": 20.38, "O": 62.26, "W": 3.77}, "method": "One cell of this glass, which learned potentials quenched from the melt and DFT then relaxed. One cell's values scatter about the glass's. Springs kept the hot anions from pairing. So fast a quench leaves more disorder than a real glass has, and the composition may really crystallise or unmix. VASP then calculated the cells in r²SCAN+rVV10 at one k-point, without spin. A cell counts as relaxed if no force is over 0.15 eV/Å. A learned potential proposes how the ions follow a strain or a field, and directions in which it slides are pinned. That can leave one cell's modulus a fifth too high. The moduli are Voigt's averages, an upper bound. Neighbours are counted within 1.32 times the cation's usual distance to its three nearest anions, and their means are over the cations. The mean bond length averages each kind of bond's median. The formation energy is from the elements' crystals and molecules, whose runs had their own cutoff and k-meshes, with no correction. The electrons' responses are plain r²SCAN's. ε∞ is from our DFT code, by perturbation theory on a 3×3×3 mesh, with the cells as VASP had relaxed them. The ions' part of κ is VASP's, with Born charges from a finite field at one k-point. The spectrum is VASP's, of independent electrons on a 3×3×3 mesh, with the empty bands raised by HSE06's shift. Tauc's line is fitted where α is 30,000 to 200,000 per cm, and no gap is given where it ends well below the cells' lowest transitions. The index is at 633 nm, from our DFT code's ε∞, with that spectrum's dispersion.", "check_against_measurements": {"summary": "Against measurements on dense films and bulk glasses of oxides and oxynitrides, this method's mean error, and its root-mean-square error in a change, were: density 1% low and 5% (45 cases); Young's modulus 18% low and 21% (29 cases); index 1% high and 3% (34 cases); dielectric constant κ 3% low and 37% (76 cases); Tauc gap 13% low and 23% (31 cases, and 1 with no value). Over amorphous materials of all sorts, they were 1% high and 2% for 50 bond lengths, and 1% high and 13% for 53 coordination numbers. No formation energy or thermal conductivity was compared. Those cases had ε∞ from VASP's finite field at one k-point, so the index and κ with our DFT code's ε∞ haven't been compared with measurements.", "properties": {"density": {"bar": "met", "least_change_taken_as_resolved": "12%"}, "Young's modulus": {"bar": "missed, with an error in a change of 21% (23% among films), against a bar of 11% and 64% for predicting no change", "least_change_taken_as_resolved": "26%"}, "refractive index": {"bar": "missed, with an error in a change of 4.1% among films, against a bar of 3.5% and 19% for predicting no change", "least_change_taken_as_resolved": "7%"}, "dielectric constant κ": {"bar": "missed, with an error in a change of 37% (45% among films), against a bar of 15% and 90% for predicting no change", "least_change_taken_as_resolved": "57%"}, "mean bond length": {"bar": "missed, with an error in a change of 2.7% among films, against a bar of 2% and 22% for predicting no change", "least_change_taken_as_resolved": "4%"}, "mean coordination number": {"bar": "missed, with an error in a change of 13% (15% among films), against a bar of 10% and 69% for predicting no change", "least_change_taken_as_resolved": "17%"}}}, "atoms_in_the_cell": {"Ga": 13, "In": 21, "O": 63, "W": 4}, "density_g_per_cm3": 6.759, "youngs_modulus_gpa": 105.525, "mean_coordination": 5.474, "mean_bond_length_angstrom": 2.055, "formation_energy_ev_per_atom": -1.943, "static_dielectric_constant": 18.596, "refractive_index": 2.13, "tauc_gap_ev": 3.414, "bulk_modulus_gpa": 116.601, "shear_modulus_gpa": 39.108, "electronic_dielectric_constant": 4.337, "hse06_gap_between_levels_at_gamma_ev": 3.281, "failures": [], "structure_from_the_learned_potential": {"cubic_cell_side_angstrom": 10.794, "positions_angstrom": {"Ga": [[3.012, 1.09, 0.256], [4.644, 6.824, 1.161], [1.037, 5.511, 6.067], [5.189, 2.752, 6.839], [2.777, 2.484, 3.212], [10.606, 2.796, 5.103], [6.948, 2.59, 9.503], [6.037, 10.763, 0.669], [4.232, 5.001, 5.03], [5.712, 1.075, 3.974], [3.84, 5.442, 8.042], [1.867, 8.194, 7.579], [6.799, 5.403, 7.78]], "In": [[6.761, 6.429, 3.912], [8.157, 0.716, 6.885], [7.777, 5.097, 0.313], [0.486, 10.533, 1.976], [3.708, 9.712, 2.977], [8.822, 10.603, 10.441], [5.014, 3.832, 1.665], [8.956, 7.718, 6.708], [2.234, 2.769, 8.088], [2.296, 0.637, 5.565], [4.704, 10.792, 8.361], [6.295, 8.038, 9.332], [0.724, 10.771, 8.365], [7.69, 3.441, 4.712], [2.381, 6.029, 2.862], [1.849, 5.429, 10.187], [8.209, 1.809, 2.069], [0.545, 8.676, 4.776], [9.99, 5.963, 3.43], [2.555, 8.661, 10.39], [9.694, 4.192, 7.938]], "O": [[10.499, 4.698, 5.092], [1.884, 1.325, 9.635], [4.632, 0.47, 10.373], [6.131, 4.756, 5.216], [5.383, 10.728, 2.362], [6.589, 1.138, 8.278], [9.096, 2.661, 6.362], [0.916, 4.363, 7.519], [8.195, 5.079, 3.378], [7.19, 0.013, 4.614], [0.765, 7.242, 3.239], [6.917, 7.667, 5.843], [1.313, 9.732, 6.466], [3.617, 2.298, 1.488], [3.767, 4.139, 3.402], [0.738, 3.605, 10.571], [6.052, 5.834, 1.807], [1.572, 2.463, 4.669], [3.35, 5.422, 1.027], [9.388, 2.423, 3.725], [5.276, 6.449, 7.506], [3.285, 4.157, 9.26], [7.173, 8.329, 3.142], [3.823, 1.478, 7.173], [1.877, 10.104, 3.803], [9.473, 0.387, 8.592], [2.555, 6.672, 8.593], [5.718, 9.12, 7.616], [3.363, 7.926, 6.472], [6.145, 3.711, 8.077], [10.553, 5.982, 9.384], [1.179, 7.225, 0.324], [3.827, 4.107, 6.633], [2.467, 5.74, 4.982], [9.106, 6.741, 0.72], [0.666, 4.507, 2.352], [6.466, 2.54, 2.983], [7.338, 1.277, 0.194], [8.46, 5.657, 7.046], [3.614, 7.75, 2.372], [4.554, 7.928, 10.52], [10.054, 1.269, 0.952], [8.904, 9.752, 5.975], [2.94, 9.661, 8.594], [9.11, 3.671, 1.282], [6.959, 6.147, 9.505], [7.018, 9.485, 10.577], [10.134, 10.003, 3.616], [0.94, 1.556, 6.977], [1.248, 1.879, 2.139], [3.846, 1.207, 4.148], [6.298, 2.003, 5.618], [6.26, 3.671, 0.086], [4.82, 9.564, 4.947], [2.409, 10.244, 1.047], [9.259, 7.764, 4.521], [0.431, 7.242, 6.512], [8.513, 3.624, 9.467], [8.923, 8.092, 8.939], [10.238, 9.259, 0.46], [0.685, 8.711, 9.036], [4.8, 6.836, 4.628], [8.17, 10.486, 2.277]], "W": [[8.284, 9.539, 3.872], [0.064, 3.111, 1.322], [5.075, 8.142, 5.997], [10.143, 7.551, 10.229]]}}, "structure_relaxed_by_dft": {"cubic_cell_side_angstrom": 10.753, "positions_angstrom": {"Ga": [[2.962, 1.129, 0.249], [4.671, 6.82, 1.15], [1.028, 5.487, 6.052], [5.179, 2.633, 6.898], [2.795, 2.494, 3.198], [10.596, 2.743, 5.152], [6.894, 2.596, 9.454], [5.997, 10.735, 0.64], [4.259, 4.969, 5.087], [5.706, 1.091, 3.951], [3.833, 5.361, 8.056], [1.85, 8.156, 7.59], [6.72, 5.372, 7.428]], "In": [[6.786, 6.449, 3.904], [8.078, 0.701, 6.822], [7.766, 5.09, 0.195], [0.49, 10.511, 1.991], [3.712, 9.713, 2.973], [8.788, 10.566, 10.439], [5.035, 3.848, 1.678], [8.935, 7.668, 6.68], [2.201, 2.753, 8.032], [2.284, 0.638, 5.54], [4.634, 10.691, 8.344], [6.35, 7.962, 9.259], [0.632, 10.742, 8.297], [7.706, 3.44, 4.739], [2.432, 6.028, 2.898], [1.844, 5.391, 10.185], [8.172, 1.83, 2.063], [0.556, 8.64, 4.772], [9.966, 5.919, 3.355], [2.573, 8.62, 10.417], [9.652, 4.181, 7.944]], "O": [[10.48, 4.658, 5.049], [1.833, 1.296, 9.554], [4.582, 0.5, 10.323], [6.205, 4.807, 5.418], [5.389, 10.716, 2.345], [6.454, 1.179, 8.175], [9.015, 2.649, 6.364], [0.91, 4.355, 7.519], [8.161, 5.043, 3.409], [7.225, 0.083, 4.6], [0.79, 7.206, 3.255], [6.891, 7.583, 5.866], [1.278, 9.724, 6.476], [3.602, 2.348, 1.462], [3.843, 4.124, 3.444], [0.735, 3.578, 10.53], [6.08, 5.841, 1.804], [1.613, 2.475, 4.652], [3.364, 5.415, 1.05], [9.404, 2.388, 3.714], [5.164, 6.438, 7.411], [3.267, 4.087, 9.277], [7.057, 8.366, 3.143], [3.74, 1.395, 7.132], [1.883, 10.054, 3.822], [9.348, 0.352, 8.543], [2.527, 6.608, 8.554], [5.696, 9.072, 7.572], [3.301, 7.979, 6.39], [6.091, 3.728, 8.058], [10.501, 5.94, 9.391], [1.177, 7.198, 0.336], [3.795, 4.013, 6.644], [2.492, 5.715, 5.009], [9.069, 6.708, 0.77], [0.723, 4.507, 2.338], [6.453, 2.583, 2.981], [7.296, 1.289, 0.176], [8.498, 5.615, 6.958], [3.6, 7.77, 2.318], [4.578, 7.885, 10.435], [10.016, 1.271, 0.931], [8.854, 9.68, 5.95], [2.908, 9.561, 8.599], [9.081, 3.688, 1.296], [6.955, 6.057, 9.283], [6.98, 9.454, 10.506], [10.114, 9.973, 3.626], [0.834, 1.6, 6.891], [1.252, 1.851, 2.129], [3.836, 1.173, 4.105], [6.244, 2.036, 5.565], [6.227, 3.683, 0.074], [4.861, 9.538, 4.906], [2.406, 10.232, 1.063], [9.183, 7.724, 4.44], [0.416, 7.223, 6.492], [8.519, 3.533, 9.461], [8.859, 8.049, 8.934], [10.199, 9.214, 0.512], [0.627, 8.68, 9.017], [4.797, 6.789, 4.588], [8.159, 10.456, 2.235]], "W": [[8.26, 9.514, 3.841], [0.066, 3.103, 1.337], [5.037, 8.106, 5.972], [10.106, 7.534, 10.216]]}}, "run_times": ["r²SCAN response to a field in our DFT code, 4 runs (97 to 101 atoms): 29 to 37 s each on one H100."]}